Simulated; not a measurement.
{"formula": "Sc2AlSi2", "space_group": "P4/mbm", "property": "electric field gradients and quadrupole couplings", "method": {"name": "r²SCAN", "program": "dft", "known_error": "In our tests on 74 crystals, 83 quadrupole couplings of various elements lay typically 10% from the measured ones, and within 25% four times in five, though small ones can be far off."}, "notes": ["The gradients are for atoms at rest. Vzz is the tensor's principal value of largest size. A coupling is the size of eQVzz/h, for the isotope's tabulated quadrupole moment Q (Stone, IAEA, INDC(NDS)-0833, 2021)."], "caution": "Some of these results are doubtful; see the notes after them.", "structure": {"cell": {"a": 6.584, "c": 3.998}, "sites": [["Sc", "4g", 0.1759, 0.6759, 0], ["Al", "2b", 0, 0, 0.5], ["Si", "4h", 0.374, 0.874, 0.5]], "relaxed_in": "r²SCAN", "starting_structure": "a calculated one from the Materials Project"}, "values": {"sites": {"Sc": {"Vzz_1e21_V_per_m2": 1.86, "asymmetry": 0.58, "isotope": "45Sc", "quadrupole_coupling_size_MHz": 9.89, "highest_NQR_line_MHz": 2.05}, "Al": {"Vzz_1e21_V_per_m2": -0.38, "asymmetry": 0.0, "Vzz_axis": "along c", "isotope": "27Al", "quadrupole_coupling_size_MHz": 1.34, "highest_NQR_line_MHz": 0.401}, "Si": {"Vzz_1e21_V_per_m2": -2.82, "asymmetry": 0.23}}}, "ground_state": {"method": "r²SCAN", "program": "dft", "energy_above_hull_meV_per_atom": 0, "magnetic_order": "none"}, "notes_on_the_results": {"notes": ["By Löwdin's projections, Al's p orbital along the axis of Vzz holds 0.93 electrons, and the two across it 0.72 each on average. These counts move charge from anions to cations, so they compare only between sites with like neighbours, and to about 0.03 electron. They can explain a change of tens of percent in a gradient, but no smaller one.", "At Sc and Si, a coarser mesh of k-points may change the gradient by up to a quarter, or by 0.04 × 10²¹ V/m² where it is small."]}, "run_times": {"this_property": ["r²SCAN single point with electric field gradients (10 atoms, 2,268 k-points): 5 s on 16 vCPUs (AMD EPYC).", "r²SCAN single point with electric field gradients (10 atoms, 1,078 k-points): 8 s on 4 vCPUs (AMD EPYC).", "r²SCAN single point (10 atoms, 504 k-points): 7 s on 4 vCPUs (AMD EPYC).", "Together these used 2.3 vCPU-minutes."]}}